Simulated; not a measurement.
{"material": "amorphous SiO₂/largely crystalline HfO₂ with an oxide layer of 75% V and 25% Dy", "family": "dipole layers between amorphous silica and largely crystalline hafnia", "design": {"dopant": "V", "codopant": "Dy", "share": 25}, "added_cations_1e14_per_cm2": {"Dy": 1.81, "V": 5.44}, "method": "Learned potentials made this structure. NEP89 quenched the two films, and PET-MAD relaxed them, and then, with every mass set to 25 u, melted the middle of the stack at 5000 K, held it at 3200 K for 4.5 ps, cooled it to 1400 K in 9 ps and then to 100 K, and relaxed it. r²SCAN in our DFT code at 500 eV (PAW, Γ point, dipole correction) then relaxed it for up to 12 steps, towards 0.12 eV/Å. Atoms tagged 0 stayed where the potentials put them, and those tagged 2 moved as one body. The undoped stacks' and crystalline oxides' values were calculated beforehand in our DFT code, with the same PAW files. A threshold shift is the vacuum step of a blank, which is the same stack with a layer of HfO₂, less this stack's. The learned potential is poor for open 4f shells, so it melted Y in place of Dy, and only the DFT relaxation tells the two apart. There Dy is trivalent, with its 4f electrons held in the core, so their levels are left out of the gap.", "check_against_measurements": "This method missed its check: for six elements, differences between mean shifts were 0.32 V off, where 0.25 was allowed and predicting no change gives 0.44. That supports a large change's direction, and not its size. The other quantities are unchecked. Measured with Dy alone, in other stacks: about −0.25 V from a 1 nm cap, of which an unknown share reached the interface (Van Elshocht et al., Journal of Vacuum Science and Technology B 27, 209, 2009). No measured shift was compared for V.", "limits": "There is no silicon channel, gate metal or fixed charge, and the layer was put at the interface by hand. The potentials have no explicit long-range electrostatics. PET-MAD's energies favour large dipoles more than r²SCAN's do, so it probably exaggerates differences between layers. The slab's free faces can set its gap. The melt's height is fixed by an assumed volume for each oxide, which the added thickness mostly repeats.", "note": "This is one small glass. Its step scatters from glass to glass by 0.6 to 1.2 V, depending on the layer, so only the mean of many is a prediction. A state's shares are as our DFT code divides it among the atoms, and another division would give other shares.", "caution": "Some of these results are doubtful; see the notes after them.", "zero_of_the_shifts": "The blank only adds HfO₂ to HfO₂, which should shift nothing, yet its vacuum step lies 0.26 ± 0.05 V from that of the stack with no layer, for an unknown cause. So the zero of these shifts is unsure by about that much, and those from the blank were mostly more negative than the measured ones. This layer's mean shift is negative from the blank and positive from the stack with no layer, so the calculation doesn't show which way it moves a threshold.", "threshold_shift_of_all_cells_V": {"mean": -0.246, "standard_error": 0.07, "cells": 124, "mean_from_the_stack_with_no_layer": 0.017}, "r2SCAN": {"vacuum_step_hafnia_less_silica_eV": -1.34, "slab_gap_eV": 1.637, "highest_filled_state_shares": {"O": 0.92, "Si": 0.0, "Hf": 0.05, "V": 0.01, "Dy": 0.02}, "lowest_empty_state_shares": {"O": 0.22, "Si": 0.0, "Hf": 0.03, "V": 0.75, "Dy": 0.0}, "threshold_shift_V": 0.051, "largest_force_left_eV_per_angstrom": 0.101, "dopants": {"Dy": {"effective_coordination_number": 6.68, "oxygen_bond_angstrom": 2.315, "share_of_its_oxygens_on_Si": 0.0, "share_of_its_oxygens_on_Hf": 0.57}, "V": {"effective_coordination_number": 3.79, "oxygen_bond_angstrom": 1.731, "share_of_its_oxygens_on_Si": 0.0, "share_of_its_oxygens_on_Hf": 0.61}}, "Si_O_Si_bridges": 48, "oxygens_on_one_Si": 0, "O_O_bonds": 0}, "structure_from_the_learned_potentials": {"cell_angstrom": [10.5, 10.5, 30.0], "elements": "O O O Si O Si Si Si Si O O O Si O O Si O O Si O Si O O Si O Si O Si O Si O O O O O Si O O Si O Si O O O O O O Si O O O O O O O Si O Si Si Si Si O Si O O O O O Si O O O O Hf O Hf Hf O O O O O O O O O Hf Hf O O O Hf O Hf O O O O Hf O Hf O O O Hf O Hf Hf O O O O Hf Hf Hf O Hf Hf O Hf O O O Hf Hf Hf O O O Hf O Hf O O O O O O O O Hf O O O V O O O O V O O O O V V O O O Dy O V O O O O V O Dy O", "tags": "10100111100101111100001100001000111111010101001000010001111010110101010022122122122221112121112222212211211121221221111211112212122111212111122211111111111111111111111111", "positions_angstrom": [[2.941, 5.314, 10.204], [8.64, 5.703, 7.642], [2.187, 9.788, 9.27], [5.654, 4.928, 6.833], [6.681, 10.021, 8.942], [5.958, 0.94, 9.214], [0.619, 4.236, 11.949], [2.612, 6.318, 11.459], [1.65, 4.83, 9.322], [6.353, 4.644, 8.279], [8.553, 8.902, 7.524], [0.942, 2.732, 12.4], [1.719, 0.686, 8.623], [8.234, 0.94, 12.094], [5.317, 1.052, 16.672], [9.252, 10.286, 11.526], [4.611, 0.683, 10.091], [0.275, 0.228, 11.891], [2.967, 1.622, 6.054], [2.766, 3.223, 5.743], [8.082, 9.222, 9.022], [2.188, 3.916, 8.112], [7.885, 7.837, 9.864], [1.353, 1.411, 11.547], [8.873, 7.211, 5.495], [7.969, 4.474, 8.489], [9.904, 9.843, 5.483], [2.728, 4.519, 6.697], [9.629, 4.603, 12.402], [0.227, 0.651, 6.024], [0.451, 7.987, 6.865], [4.494, 1.259, 5.561], [7.271, 3.504, 12.208], [9.114, 10.146, 9.895], [8.362, 4.491, 10.025], [2.797, 8.326, 9.482], [1.367, 1.596, 9.919], [6.258, 8.226, 11.89], [8.563, 2.838, 6.101], [2.879, 1.214, 12.028], [8.208, 5.837, 6.072], [6.865, 1.937, 10.124], [2.876, 1.287, 7.648], [5.589, 1.428, 12.381], [8.455, 3.114, 7.715], [5.592, 3.574, 5.967], [1.626, 5.445, 12.422], [9.53, 8.482, 6.311], [0.432, 0.506, 7.64], [6.58, 5.996, 6.024], [1.726, 0.815, 5.362], [1.939, 7.616, 10.703], [4.114, 5.325, 6.958], [0.811, 6.047, 8.651], [7.326, 1.817, 5.686], [7.73, 7.745, 11.491], [4.199, 9.609, 12.267], [4.332, 0.619, 11.711], [4.692, 8.223, 11.617], [1.43, 6.865, 7.399], [7.004, 1.947, 11.75], [1.761, 5.754, 6.248], [8.234, 4.685, 11.612], [0.614, 4.157, 10.328], [8.563, 4.352, 5.416], [3.93, 6.896, 12.214], [5.712, 1.647, 7.8], [4.334, 8.276, 10.015], [5.797, 2.002, 6.229], [8.817, 8.807, 12.106], [2.737, 7.598, 8.029], [9.898, 2.016, 5.72], [8.19, 3.002, 22.824], [9.664, 10.001, 24.209], [9.21, 3.059, 19.044], [9.666, 3.001, 24.209], [1.826, 8.251, 23.106], [6.608, 10.107, 19.081], [0.46, 4.749, 24.577], [2.94, 6.501, 22.821], [6.604, 2.647, 18.76], [5.66, 6.503, 22.628], [8.518, 1.252, 24.638], [3.267, 4.751, 24.636], [8.188, 6.504, 22.825], [4.141, 4.34, 20.565], [2.69, 1.248, 19.173], [10.265, 10.332, 17.045], [0.459, 8.252, 24.58], [1.519, 4.774, 20.966], [5.659, 10.002, 22.628], [8.153, 1.228, 19.202], [6.739, 4.407, 20.898], [0.152, 6.537, 20.532], [0.413, 3.0, 22.621], [5.708, 1.251, 24.584], [2.942, 3.002, 22.821], [8.519, 8.254, 24.638], [4.413, 3.0, 24.211], [0.531, 4.831, 17.092], [7.077, 1.253, 23.113], [3.266, 1.252, 24.634], [5.565, 6.044, 15.803], [3.992, 2.84, 18.383], [7.078, 4.752, 23.111], [9.476, 8.241, 20.704], [5.338, 6.031, 20.526], [0.157, 9.961, 20.552], [0.41, 10.0, 22.622], [3.373, 5.346, 17.214], [0.411, 6.502, 22.622], [8.52, 4.754, 24.637], [7.924, 8.325, 19.302], [7.075, 8.253, 23.114], [1.829, 4.75, 23.106], [4.336, 1.076, 20.438], [2.68, 4.773, 19.102], [9.826, 3.081, 16.733], [1.364, 6.356, 18.943], [4.41, 10.001, 24.212], [1.526, 8.315, 20.886], [9.567, 1.223, 20.687], [6.814, 8.703, 21.046], [7.996, 4.864, 19.155], [1.828, 1.252, 23.105], [9.664, 6.502, 24.209], [7.175, 6.613, 19.964], [5.708, 4.751, 24.582], [3.767, 6.605, 19.547], [4.411, 6.5, 24.212], [5.663, 3.001, 22.627], [5.436, 2.781, 20.499], [9.096, 3.503, 15.046], [0.727, 8.161, 17.191], [3.266, 8.251, 24.634], [7.424, 7.909, 17.359], [0.459, 1.252, 24.577], [6.844, 1.276, 20.998], [6.063, 9.395, 15.597], [1.62, 1.199, 20.969], [0.131, 3.078, 20.544], [2.938, 10.002, 22.822], [8.188, 10.002, 22.825], [5.707, 8.251, 24.587], [7.582, 8.533, 15.747], [7.747, 6.186, 11.949], [1.218, 10.29, 18.832], [9.026, 9.506, 15.683], [5.876, 3.533, 16.09], [10.482, 6.502, 17.232], [9.236, 9.915, 18.863], [9.489, 4.863, 20.672], [3.567, 10.328, 17.984], [9.483, 6.527, 15.951], [5.618, 10.006, 20.586], [4.831, 6.227, 17.23], [7.538, 7.365, 14.588], [8.218, 4.502, 17.249], [0.66, 1.479, 16.552], [2.583, 8.312, 18.728], [3.445, 9.81, 15.388], [5.449, 2.562, 17.314], [9.331, 6.582, 18.694], [8.74, 1.281, 17.265], [5.808, 5.352, 18.455], [1.54, 2.99, 19.066], [4.535, 9.748, 16.512], [4.378, 8.005, 17.279], [7.692, 5.108, 15.293], [4.348, 9.05, 20.254]]}, "structure_after_r2SCAN": {"cell_angstrom": [10.5, 10.5, 30.0], "elements": "O O O Si O Si Si Si Si O O O Si O O Si O O Si O Si O O Si O Si O Si O Si O O O O O Si O O Si O Si O O O O O O Si O O O O O O O Si O Si Si Si Si O Si O O O O O Si O O O O Hf O Hf Hf O O O O O O O O O Hf Hf O O O Hf O Hf O O O O Hf O Hf O O O Hf O Hf Hf O O O O Hf Hf Hf O Hf Hf O Hf O O O Hf Hf Hf O O O Hf O Hf O O O O O O O O Hf O O O V O O O O V O O O O V V O O O Dy O V O O O O V O Dy O", "tags": "10100111100101111100001100001000111111010101001000010001111010110101010022122122122221112121112222212211211121221221111211112212122111212111122211111111111111111111111111", "positions_angstrom": [[2.911, 5.296, 10.224], [8.64, 5.703, 7.642], [2.194, 9.79, 9.271], [5.654, 4.928, 6.833], [6.681, 10.021, 8.942], [5.959, 0.938, 9.208], [0.622, 4.228, 11.945], [2.585, 6.323, 11.461], [1.632, 4.823, 9.321], [6.353, 4.644, 8.279], [8.553, 8.902, 7.524], [1.043, 2.745, 12.337], [1.719, 0.686, 8.623], [8.222, 0.898, 12.104], [6.447, 0.082, 16.545], [9.254, 10.263, 11.528], [4.612, 0.672, 10.078], [0.27, 0.227, 11.884], [2.967, 1.622, 6.054], [2.766, 3.223, 5.743], [8.082, 9.222, 9.022], [2.188, 3.916, 8.112], [7.888, 7.83, 9.836], [1.37, 1.384, 11.534], [8.873, 7.211, 5.495], [7.969, 4.474, 8.489], [9.904, 9.843, 5.483], [2.728, 4.519, 6.697], [9.608, 4.458, 12.481], [0.227, 0.651, 6.024], [0.451, 7.987, 6.865], [4.494, 1.259, 5.561], [7.305, 3.449, 12.241], [9.114, 10.136, 9.9], [8.369, 4.424, 10.028], [2.803, 8.326, 9.478], [1.37, 1.602, 9.912], [6.272, 8.137, 11.885], [8.563, 2.838, 6.101], [2.882, 1.14, 12.017], [8.208, 5.837, 6.072], [6.869, 1.922, 10.128], [2.876, 1.287, 7.648], [5.585, 1.407, 12.374], [8.455, 3.114, 7.715], [5.592, 3.574, 5.967], [1.569, 5.475, 12.418], [9.53, 8.482, 6.311], [0.432, 0.506, 7.64], [6.58, 5.996, 6.024], [1.726, 0.815, 5.362], [1.934, 7.622, 10.693], [4.114, 5.325, 6.958], [0.811, 6.047, 8.651], [7.326, 1.817, 5.686], [7.752, 7.712, 11.454], [4.247, 9.579, 12.249], [4.343, 0.587, 11.692], [4.707, 8.182, 11.609], [1.43, 6.865, 7.399], [7.002, 1.908, 11.748], [1.761, 5.754, 6.248], [8.239, 4.64, 11.611], [0.558, 4.195, 10.327], [8.563, 4.352, 5.416], [3.912, 6.88, 12.21], [5.712, 1.647, 7.8], [4.338, 8.25, 10.01], [5.797, 2.002, 6.229], [8.824, 8.777, 12.097], [2.737, 7.598, 8.029], [9.898, 2.016, 5.72], [9.197, 1.994, 22.663], [10.671, 8.993, 24.048], [10.308, 2.038, 18.878], [10.672, 1.993, 24.048], [2.833, 7.243, 22.945], [7.658, 9.102, 18.968], [1.467, 3.741, 24.416], [3.946, 5.493, 22.66], [7.705, 1.699, 18.608], [6.668, 5.495, 22.466], [9.526, 0.244, 24.476], [4.274, 3.743, 24.474], [9.195, 5.496, 22.664], [5.22, 3.41, 20.401], [3.749, 0.265, 19.004], [11.346, 9.332, 16.912], [1.466, 7.244, 24.418], [2.576, 3.782, 20.807], [6.666, 8.993, 22.467], [9.213, 0.227, 19.048], [7.798, 3.414, 20.748], [1.203, 5.542, 20.365], [1.42, 1.992, 22.46], [6.715, 0.243, 24.423], [3.949, 1.993, 22.66], [9.526, 7.245, 24.477], [5.42, 1.992, 24.05], [1.623, 3.817, 16.971], [8.084, 0.244, 22.952], [4.273, 0.244, 24.473], [6.647, 5.066, 15.653], [5.104, 1.857, 18.228], [8.085, 3.744, 22.95], [10.497, 7.241, 20.573], [6.46, 5.092, 20.355], [1.204, 8.953, 20.392], [1.417, 8.992, 22.461], [4.459, 4.383, 17.07], [1.418, 5.494, 22.461], [9.527, 3.746, 24.476], [8.954, 7.332, 19.175], [8.082, 7.245, 22.953], [2.836, 3.742, 22.945], [5.366, 0.136, 20.292], [3.766, 3.81, 18.955], [10.904, 2.08, 16.579], [2.459, 5.379, 18.798], [5.417, 8.993, 24.051], [2.559, 7.309, 20.721], [10.606, 0.218, 20.536], [7.677, 7.567, 20.861], [9.076, 3.83, 18.981], [2.834, 0.244, 22.944], [10.671, 5.494, 24.048], [8.334, 5.571, 19.807], [6.715, 3.742, 24.42], [4.902, 5.682, 19.363], [5.418, 5.492, 24.05], [6.67, 1.992, 22.466], [6.482, 1.829, 20.329], [10.215, 2.511, 14.88], [1.828, 7.155, 17.038], [4.273, 7.243, 24.472], [8.483, 6.903, 17.238], [1.466, 0.244, 24.416], [7.858, 0.27, 20.837], [7.2, 8.459, 15.487], [2.652, 0.203, 20.801], [1.207, 2.074, 20.377], [3.945, 8.994, 22.661], [9.195, 8.994, 22.664], [6.714, 7.243, 24.425], [8.671, 7.542, 15.634], [7.819, 6.158, 11.862], [2.289, 9.285, 18.683], [10.13, 8.482, 15.551], [6.95, 2.556, 15.9], [11.575, 5.493, 17.074], [10.29, 8.904, 18.72], [10.561, 3.85, 20.501], [4.61, 9.391, 17.748], [10.59, 5.507, 15.781], [6.616, 9.036, 20.448], [5.916, 5.266, 17.079], [8.607, 6.364, 14.491], [9.299, 3.496, 17.072], [1.742, 0.476, 16.432], [3.65, 7.333, 18.537], [4.595, 8.846, 15.155], [6.554, 1.603, 17.15], [10.434, 5.583, 18.52], [9.811, 0.281, 17.116], [6.906, 4.388, 18.288], [2.643, 2.015, 18.914], [5.62, 8.787, 16.341], [5.458, 7.054, 17.095], [8.772, 4.1, 15.094], [5.298, 8.185, 20.054]]}, "notes_on_the_results": {"known_limit": "Where our DFT code holds a lanthanide's 4f shell in the core, it uses pslibrary's PAW files with an added f projector. That projector was set by agreement with VASP, so a repeat in VASP isn't wholly independent. "}, "run_times": ["melt and quench of 2 cells with the learned potential PET-MAD, 64 runs (170 atoms): 2,067 to 5,485 s each on 4 vCPUs (AMD EPYC, Intel Xeon).", "r²SCAN relaxation in our DFT code, 127 runs (170 atoms): 118 to 1,572 s each on 16 vCPUs (AMD EPYC, Intel Xeon).", "HSE06 single point in our DFT code, 4 runs (170 atoms): 917 to 1,765 s each on 16 vCPUs (AMD EPYC, Intel Xeon)."]}